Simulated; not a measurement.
{"formula": "CoRh6Ga", "space_group": "C2/m", "property": "magnetocrystalline anisotropy and orbital moments", "method": {"name": "r²SCAN with spin–orbit coupling, in the projected form, by second variation, summed by tetrahedra", "program": "dft", "known_error": "On 20 ferromagnetic metals in our tests, given their measured structures and orders, it had the measured easy direction for 16 and the anisotropy constant within a factor of two for 10, but another order can reverse its sign. r²SCAN has no unique form for spins that can tilt. On 60 random magnets with small cells, in the DFT code but with smearing, older PAW data and coarser k-meshes, the spin–orbit part in its multicollinear form, which we trust less, differed from the projected form's by a median of 21%, and had the other sign for 6. In the projected form, second variation came within 10% of self-consistent runs for 56 of the 58 of those that had both."}, "notes": ["The anisotropy is for 0 K, and includes the dipolar energy. We haven't tested the orbital moments against measurements.", "An element's sites are numbered as they come in the structure.", "The remaining notes are on the crystal's structure and ground state.", "r²SCAN puts the magnetic metals Cr, Fe and Co too low in energy beside many of their compounds, so one that has been made can seem unstable, most of all where that element is among its competing phases.", "r²SCAN can give a metal moments that are too large, or that the real one lacks, and can choose the wrong order."], "structure": {"cell": {"a": 8.367, "b": 3.805, "c": 7.609, "beta": 117.11}, "sites": [["Co", "2a", 0, 0, 0], ["Rh", "4i", 0.2511, 0, 0.8766], ["Rh", "4i", 0.2492, 0, 0.3733], ["Rh", "4i", 0.5004, 0, 0.7536], ["Ga", "2c", 0, 0, 0.5]], "relaxed_in": "r²SCAN", "starting_structure": "a calculated one from the Alexandria database"}, "values": {"anisotropy_constant_MJ_per_m3": 0.91, "anisotropy_energy_meV_per_magnetic_atom": 0.62, "easy_axis": "b", "hard_axis": "[1 0 −0.91]", "direction_is_clear_of_the_k_point_error": true, "orbital_moments_μB": {"spins along b": {"Co": 0.088, "Rh1": 0.023, "Rh2": 0.005, "Rh3": 0.0}, "spins along [0.85 0 1]": {"Co": 0.091, "Rh1": 0.019, "Rh2": 0.007, "Rh3": -0.008}}}, "ground_state": {"method": "r²SCAN", "program": "dft", "energy_above_hull_meV_per_atom": 32, "magnetic_order": "antiferromagnetic"}, "notes_on_the_results": {"notes": ["In the calculated order, spins are parallel out to 4.60 Å, and opposed in half of the Co–Co pairs at 7.07 Å and in half at 7.61 Å. The real crystal's pattern can be another.", "Spin–orbit coupling is added to the collinear state by second variation. In r²SCAN the spin moments within atomic spheres are Co ±2.15, Rh1 ±0.30, Rh2 ±0.06, Rh3 ±0.07 μB. The magnetic atoms are taken to be those of Co.", "The easiest direction is b. Spins along [0.85 0 1] cost 0.62 meV per magnetic atom more, and along [1 0 −0.91], the hardest, 0.79. The barrier between the first two is K = 0.91 MJ/m³, to within about 0.10 from the k-points and how they are summed.", "In meV per magnetic atom, the energy along [0.85 0 1] less that along b is made of +0.45 from spin–orbit coupling in second variation with smearing, +0.13 from removing the smearing and +0.04 from the dipolar fields between the atoms (without a sample's shape). Half the change in each element's spin–orbit energy is Co −0.06, Rh +0.47, Ga +0.01. That splits what two elements cause together equally between them, and would add up to the first part if second order were exact.", "Orbital moments are means over a site's atoms, projected on orthogonalised (Löwdin) atomic orbitals, in second variation, and positive where parallel to the atom's spin.", "The dipolar part is summed over the spin density of the run without spin–orbit coupling. It leaves out each atom's field on itself, taking an atom to be all the points that lie nearest to it.", "In its projected form, r²SCAN sees the spin density only along the direction that is being tested, so a tilt of the spins away from that direction has no exchange field.", "The finest k-mesh has 6,075 points. The directions' energies are summed on it by tetrahedra, which have no smearing but converge more slowly with the k-mesh. The density, the spin and orbital moments and the elements' shares have a Gaussian smearing of 0.1 eV. The PAW data and the cutoff, of 561 eV, are the defaults of the DFT code."]}, "run_times": {"this_property": ["r²SCAN single point (16 atoms, 225 k-points, spin-polarised): 38 s on 8 vCPUs (Intel Xeon).", "NumPy and SciPy, dipolar sum over the spin density: 5 s on 8 vCPUs (Intel Xeon).", "r²SCAN single point with force-theorem magnetic anisotropy, continued from the converged state, 2 runs (16 atoms, 225 k-points, spin-polarised): 11 min (1,800-point k-mesh for the non-self-consistent bands) and 30 min (6,075-point k-mesh for the non-self-consistent bands) on 8 vCPUs (Intel Xeon).", "Together these used 5.6 vCPU-hours."]}}